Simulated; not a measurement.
{"defect": "N in place of O", "place": "0.1 Å into the amorphous In₃GaZn₂O₈ from interface 1, amorphous In₃GaZn₂O₈ under amorphous Al₂O₃", "stack": "amorphous Al₂O₃ on amorphous In₃GaZn₂O₈", "series": ["N on the O site in a stack of amorphous Al₂O₃ on amorphous In₃GaZn₂O₈, by its depth at interface 1, amorphous In₃GaZn₂O₈ under amorphous Al₂O₃"], "model": "The clean cell has 270 atoms and is 11.0 × 11.0 Å in the plane. It repeats 15 Å of amorphous In₃GaZn₂O₈ and 12 Å of amorphous Al₂O₃, with no vacuum. The periodic stack has 15 Å of amorphous In₃GaZn₂O₈ and 12 Å of amorphous Al₂O₃, with two abrupt interfaces and no hydrogen. Both glasses were melted and quenched together, with walls to keep their cations from mixing, on the learned potential NEP89, and then annealed on the learned potential PET-MAD, while a restraint kept the layers from polarising along the normal. This one was chosen from 8 that r²SCAN relaxed, by their energies, gaps, built-in fields and odd coordinations. It was quenched as InGaZnO₄, and In then replaced half of the Ga, evenly in depth and on the sites with more neighbours. r²SCAN aged it by keeping whichever of 882 local disturbances lowered it, and relaxed its atoms and its period at a fixed area. The glass rearranged on that replacement, with atoms moving by up to 2.1 Å, so a site may have other neighbours than in the InGaZnO₄ stack. It is one model of many possible local structures.", "method": "Plane-wave PAW DFT in our DFT code, with waves that fade out about a cutoff of 510 eV and end at 561, the one k-point (¼, ¼, ¼) and 0.01 eV of Gaussian smearing. The meta-GGA r²SCAN and the screened hybrid HSE06 each relaxed all the atoms, at a fixed lattice. The learned potential PET-MAD, which knows no charge, relaxed 96 starts near this site and proposed 23 forms. Rough neutral single points, and then the relaxed states' orbitals, suggested which charges could be stable with the Fermi level between about -0.1 and 3.9 eV on HSE06's scale below. No charge past ±4 was tried, nor past ±2 in a cell that differs from the clean one only by an O atom or an added H. This case is an exception, as its search went on to +5. r²SCAN relaxed the likeliest forms, and some that were built by rule, with the charge +5, +4, +3, +2, +1, 0 or −1. In each charge that it held, it also relaxed any new form among the lowest two that another learned potential found from those forms and 32 or more distortions. That search had two rounds, whose starts and forms are counted together, repeats included. The second had more and other distortions, and handed up to twice as many forms to r²SCAN. In the end, in the model of the images, one Gaussian and its dipole were replaced, unless that gave a lower energy, by three Gaussian charges of either sign, at the defect's centre and 4 Å above and below it, which add up to its own and are fitted to the far atoms' potential. The forms were then ranked again. HSE06 relaxed the lowest of them and further starts, with the charge +5, +4, +3, +2, +1, 0 or −1. Each charge's lowest state was then solved again, in every functional, with a free spin and a search for lower electronic states. A charge counts only if it stays at the defect. Its periodic images are removed by this study's own solution of Komsa and Pasquarello's model, with a Gaussian charge and a fitted dipole between layers of calculated permittivity, lined up at the far atoms. As a check, HSE06 relaxed each state again in a cell of twice the area, without that search. A layer's band edges are calculated apart, in the same functional on a k-mesh, and lined up by the potential at its inner atoms. They are the bulk material's, and lack a thin layer's confinement, though a monolayer's are those of the lone sheet. A crystal's have r²SCAN's shift from spin–orbit coupling, which nothing else has, and a glass's lie in the tails of its bands. No energy has vibrations or temperature.", "known_errors": "Against 10 measured levels of dangling bonds at Si and SiC under SiO₂, HSE06 was 0.58 eV off on average (28% of the gap). That failed our check, as it did no better between like cases than predicting no change. On Si its +1/0 levels were on average 0.31 eV too low (28%), and its 0/−1 levels 0.13 eV too high (12%). On SiC those of a C adatom over a second-layer C, which may not be the measured centre, were 2.01 eV too high (62%). Against 46 measured levels of main-group defects in bulk crystals, placed in the middle of such stacks' channels, HSE06 gave a value for 43, and was 0.13 eV off on average (7% of the gap). That missed our marks, but beat predicting no change between like cases. Against 24 measured levels of transition metals placed likewise, HSE06 was 0.18 eV off on average (13% of the gap). That passed our check. Against 9 measured levels in insulators, which are less surely assigned, HSE06 gave a value for 7, and was 0.54 eV off on average (8% of the insulator's calculated gap), mostly too low. That missed our marks, but beat predicting no change between like cases. Against 36 measured valence offsets at insulators, HSE06 was 0.73 eV off on average (36% of their size), mostly too low. That missed our marks, but beat predicting no change between like cases. HSE06's isotropic hyperfine couplings were a median of 22% from 9 measured ones. That missed our marks, but beat predicting no change between like cases. A 4×4 k-mesh moved r²SCAN's formation energies of seven defects by up to 0.03 eV (about 1%) in a stack on Si that is 12 Å wide, and a Si vacancy's by 0.18 eV (about 5%) in one of 11 Å. The search for forms had one round unless the method says two, and it can miss a lower one, above all in a glass. After one round, a harder search put some charge over 0.1 eV lower in r²SCAN in 18 of 70 random defects, by 0.55 eV on average (19% of those formation energies) and up to 1.3. After two, a third round did so in 8 of 50 others, by 0.47 eV on average (23% of those formation energies) and up to 1.0. A state with fewer than two unpaired electrons had our DFT code's light search for lower electronic states, and its standard one lowered none of 180 such states. In 139 defects, VASP's r²SCAN levels on the same structures differed by 0.02 eV on average (0.8% of the first layer's HSE06 gap).", "notes": ["In HSE06 these atoms have left their sites in the clean stack, by up to 5.1 Å: in charge +5 and +2, N271; in charge +4 and +3, N271 and O117. The energies and levels of such a charge include that rearrangement.", "In charge +4 the atoms ended in different forms in HSE06 and r²SCAN, so part of their difference is one of structure.", "In HSE06's charge +5, +4, +3 and +2 the stack has rebonded well beyond the defect, and an atom over 5 Å away has moved by over 1 Å. Its energy and levels include that rearrangement.", "A cell of twice the area moves HSE06's energy of charge +4 by +0.74 eV, so the values aren't converged to better than that.", "In a cell of twice the area, charge +5 and +4 relaxed to other bonds, which is part of its change there.", "In HSE06 the far atoms' potential fits the model of charge +4 and +3 poorly, so its correction is less sure.", "A level within about 1 eV of an edge of amorphous In₃GaZn₂O₈ may be that of a carrier which the glass traps by itself, beside the defect.", "In charge +5 it lies 2.7 Å into the amorphous In₃GaZn₂O₈ from interface 1, amorphous In₃GaZn₂O₈ under amorphous Al₂O₃.", "In charge +4 it lies 3.4 Å into the amorphous In₃GaZn₂O₈ from interface 1, amorphous In₃GaZn₂O₈ under amorphous Al₂O₃.", "In charge +3 it lies 3.1 Å into the amorphous In₃GaZn₂O₈ from interface 1, amorphous In₃GaZn₂O₈ under amorphous Al₂O₃.", "In charge +2 it lies 2.1 Å into the amorphous In₃GaZn₂O₈ from interface 1, amorphous In₃GaZn₂O₈ under amorphous Al₂O₃.", "In HSE06 the valence band of amorphous Al₂O₃ reaches into the gap of amorphous In₃GaZn₂O₈, to 0.17 eV, so a level or a Fermi level under that lies in that band.", "At a level outside the gap of amorphous In₃GaZn₂O₈, one of the two charges would in time give its carrier to those bands. It stays at the defect here, since this thin cell's gap is wider or its own atoms hold it.", "In the cell of twice the area, the stack rearranged far from the defect in charge +3 and +2, so that gives no check."], "conventions": "Edges, levels and orbitals count from each functional's own valence edge of amorphous In₃GaZn₂O₈, where that layer comes nearest to the defect. A formation energy has the Fermi level there, and exchanges atoms with N₂ molecules and O₂ molecules. Atoms keep their numbers in the clean stack. The near atoms' places count from the defect's centre, with z across the layers. Each is at its periodic image nearest that, so a bond may cross the cell's edge. An IAO charge is an atom's charge in our DFT code's intrinsic atomic orbitals. A distortion includes any shift of whole layers against each other, which so small a cell can exaggerate.", "the_site_in_the_clean_stack_in_HSE06": {"atoms": [{"atom": "O83", "bonds_angstrom": ["Al 1.819", "Ga 1.844", "In 2.084"], "bond_angles_degrees": [95.6, 120.7, 138.8], "iao_charge": -0.83}]}, "band_edges_eV": {"HSE06": {"amorphous In₃GaZn₂O₈": {"valence": 0.0, "conduction": 2.26}, "amorphous Al₂O₃": {"valence": 0.17, "conduction": 5.61}}, "HISS": {"amorphous In₃GaZn₂O₈": {"valence": 0.0, "conduction": 3.19}, "amorphous Al₂O₃": {"valence": 0.08, "conduction": 6.59}}, "TASK": {"amorphous In₃GaZn₂O₈": {"valence": 0.0, "conduction": 2.07}, "amorphous Al₂O₃": {"valence": 0.06, "conduction": 6.17}}, "r²SCAN": {"amorphous In₃GaZn₂O₈": {"valence": 0.0, "conduction": 1.18}, "amorphous Al₂O₃": {"valence": 0.16, "conduction": 4.53}}}, "lowest held charges as the Fermi level rises through the gap of amorphous In₃GaZn₂O₈": {"HSE06": ["+5", "+4", "+3", "−1"], "HISS": ["+5", "+4", "+3", "−1"], "TASK": ["+4", "+3", "−1"], "r²SCAN": ["+5", "+4", "+3", "−1"]}, "charge_transition_levels": [{"charges": "+5/+4", "eV": {"HSE06": 0.68, "HISS": 1.07, "TASK": -0.36, "r²SCAN": 0.18}, "against amorphous In₃GaZn₂O₈": {"in the gap": ["HSE06", "HISS", "r²SCAN"], "under the valence edge": ["TASK"]}, "in_HSE06": {"both_charges_can_be_the_lowest": true, "mass_weighted_distortion_angstrom_root_u": 12.2, "note": "The two charges differ in their bonds, so the distortion and any relaxation energy include that rebonding, which may have a barrier.", "from the edges of amorphous In₃GaZn₂O₈, eV": {"over_valence": 0.68, "under_conduction": 1.58}, "from the edges of amorphous Al₂O₃, eV": {"over_valence": 0.51, "under_conduction": 4.93}, "eV in a cell of twice the area": 1.51}}, {"charges": "+4/+3", "eV": {"HSE06": 1.9, "HISS": 2.36, "TASK": 0.96, "r²SCAN": 0.94}, "against amorphous In₃GaZn₂O₈": {"in the gap": ["HSE06", "HISS", "TASK", "r²SCAN"]}, "in_HSE06": {"both_charges_can_be_the_lowest": true, "note": "The two charges differ in their bonds, so the distortion and any relaxation energy include that rebonding, which may have a barrier.", "from the edges of amorphous In₃GaZn₂O₈, eV": {"over_valence": 1.9, "under_conduction": 0.37}, "from the edges of amorphous Al₂O₃, eV": {"over_valence": 1.72, "under_conduction": 3.72}, "at the fixed atoms of charge +3": {"vertical_level_eV": -0.16, "relaxation_energy_eV": 2.05}}}, {"charges": "+3/+2", "eV": {"HSE06": 2.43, "HISS": 3.05, "TASK": 1.57, "r²SCAN": 1.16}, "against amorphous In₃GaZn₂O₈": {"over the conduction edge": ["HSE06"], "in the gap": ["HISS", "TASK", "r²SCAN"]}, "in_HSE06": {"both_charges_can_be_the_lowest": false, "note": "The two charges differ in their bonds, so the distortion and any relaxation energy include that rebonding, which may have a barrier.", "from the edges of amorphous In₃GaZn₂O₈, eV": {"over_valence": 2.43, "under_conduction": -0.17}, "from the edges of amorphous Al₂O₃, eV": {"over_valence": 2.26, "under_conduction": 3.18}, "at the fixed atoms of charge +2": {"vertical_level_eV": 0.37, "relaxation_energy_eV": 2.06}}}, {"charges": "+3/−1", "eV": {"HSE06": 1.99, "HISS": 2.57, "TASK": 1.01, "r²SCAN": 0.96}, "against amorphous In₃GaZn₂O₈": {"in the gap": ["HSE06", "HISS", "TASK", "r²SCAN"]}, "in_HSE06": {"both_charges_can_be_the_lowest": true, "note": "The two charges differ in their bonds, so the distortion and any relaxation energy include that rebonding, which may have a barrier.", "from the edges of amorphous In₃GaZn₂O₈, eV": {"over_valence": 1.99, "under_conduction": 0.27}, "from the edges of amorphous Al₂O₃, eV": {"over_valence": 1.82, "under_conduction": 3.62}}}, {"charges": "+2/+1", "eV": {"HSE06": 2.45, "HISS": 3.1, "TASK": 1.46, "r²SCAN": 1.38}, "against amorphous In₃GaZn₂O₈": {"over the conduction edge": ["HSE06", "r²SCAN"], "in the gap": ["HISS", "TASK"]}, "in_HSE06": {"both_charges_can_be_the_lowest": false, "note": "The two charges differ in their bonds, so the distortion and any relaxation energy include that rebonding, which may have a barrier.", "from the edges of amorphous In₃GaZn₂O₈, eV": {"over_valence": 2.45, "under_conduction": -0.19}, "from the edges of amorphous Al₂O₃, eV": {"over_valence": 2.28, "under_conduction": 3.16}, "at the fixed atoms of charge +1": {"vertical_level_eV": -0.1, "relaxation_energy_eV": 2.55}}}, {"charges": "+1/0", "eV": {"HSE06": 1.46, "HISS": 1.83, "TASK": 0.32, "r²SCAN": 0.48}, "against amorphous In₃GaZn₂O₈": {"in the gap": ["HSE06", "HISS", "TASK", "r²SCAN"]}, "in_HSE06": {"both_charges_can_be_the_lowest": false, "mass_weighted_distortion_angstrom_root_u": 14.5, "note": "The two charges differ in their bonds, so the distortion and any relaxation energy include that rebonding, which may have a barrier.", "from the edges of amorphous In₃GaZn₂O₈, eV": {"over_valence": 1.46, "under_conduction": 0.8}, "from the edges of amorphous Al₂O₃, eV": {"under_conduction": 4.15}, "eV in a cell of twice the area": 1.34}}, {"charges": "0/−1", "eV": {"HSE06": 1.62, "HISS": 2.32, "TASK": 0.7, "r²SCAN": 0.8}, "against amorphous In₃GaZn₂O₈": {"in the gap": ["HSE06", "HISS", "TASK", "r²SCAN"]}, "in_HSE06": {"both_charges_can_be_the_lowest": false, "mass_weighted_distortion_angstrom_root_u": 16.6, "note": "The two charges differ in their bonds, so the distortion and any relaxation energy include that rebonding, which may have a barrier.", "from the edges of amorphous In₃GaZn₂O₈, eV": {"over_valence": 1.62, "under_conduction": 0.64}, "from the edges of amorphous Al₂O₃, eV": {"over_valence": 1.45, "under_conduction": 3.99}, "eV in a cell of twice the area": 1.6}}], "U = E(q+1) + E(q−1) − 2E(q), in eV, by q": {"+3": {"HSE06": 0.53, "HISS": 0.69, "TASK": 0.61, "r²SCAN": 0.22}, "+2": {"HSE06": 0.02, "HISS": 0.05, "TASK": -0.11, "r²SCAN": 0.22}, "+1": {"HSE06": -0.99, "HISS": -1.27, "TASK": -1.15, "r²SCAN": -0.9}, "0": {"HSE06": 0.16, "HISS": 0.48, "TASK": 0.38, "r²SCAN": 0.32}}, "charge_states": [{"charge": "+5", "formation_energy_eV": {"HSE06": -4.09, "HISS": -6.43, "r²SCAN": 0.64}, "in_HSE06": {"net_spin_moment_mu_B": 0, "atoms": [{"atom": "N271", "bonds_angstrom": {"O117": 1.193, "O70": 1.309}, "bond_angles_degrees": [112.6], "iao_charge": 0.34}, {"atom": "Ga8", "bonds_angstrom": {"O253": 1.804, "O204": 1.822, "O246": 1.859, "O61": 1.902}, "bond_angles_degrees": [83.0, 97.6, 105.6, 111.7, 129.0, 130.3], "iao_charge": 1.17, "iao_charge_in_the_clean_stack": 1.11}, {"atom": "O117", "bonds_angstrom": {"N271": 1.193}, "iao_charge": -0.23, "iao_charge_in_the_clean_stack": -0.82}, {"atom": "In10", "bonds_angstrom": {"O81": 2.086, "O129": 2.118, "O104": 2.12, "O74": 2.162, "O263": 2.221}, "iao_charge": 1.15, "iao_charge_in_the_clean_stack": 1.1}, {"atom": "O132", "bonds_angstrom": {"In24": 2.164, "Zn41": 2.216, "In38": 2.238, "In6": 2.33}, "bond_angles_degrees": [87.1, 89.5, 95.5, 115.1, 124.8, 144.5], "iao_charge": -0.91, "iao_charge_in_the_clean_stack": -0.91}, {"atom": "Ga18", "bonds_angstrom": {"O246": 1.831, "O78": 1.853, "O85": 1.87, "O129": 1.878}, "bond_angles_degrees": [89.7, 99.6, 106.0, 110.2, 117.0, 127.5], "iao_charge": 1.06, "iao_charge_in_the_clean_stack": 1.06}, {"atom": "O253", "bonds_angstrom": {"Ga8": 1.804, "Zn53": 1.926, "In12": 2.1}, "bond_angles_degrees": [106.4, 119.6, 133.5], "iao_charge": -0.93, "iao_charge_in_the_clean_stack": -0.9}, {"atom": "In25", "bonds_angstrom": {"O106": 2.063, "O122": 2.073, "O229": 2.082, "O225": 2.119}, "bond_angles_degrees": [91.7, 92.3, 103.7, 113.0, 116.8, 126.9], "iao_charge": 1.34, "iao_charge_in_the_clean_stack": 1.31}], "new_bonds_angstrom": {"In6–O132": 2.33, "Ga8–O61": 1.9, "Ga8–O246": 1.86, "Ga11–O264": 2.12, "In12–O253": 2.1, "Ga18–O129": 1.88, "In39–O72": 2.08, "In39–O242": 2.13, "Zn44–O104": 2.11, "Zn53–O102": 2.07, "O70–N271": 1.31, "O117–N271": 1.19, "Al172–O221": 1.96}, "broken_bonds_angstrom": {"Ga8–O117": 3.9, "In10–O132": 2.8, "Ga18–O253": 3.39, "In25–O117": 2.92, "In31–O117": 2.62, "In36–O70": 2.87, "In39–O70": 3.37, "In39–O102": 3.05, "In40–O246": 3.44, "Zn44–O264": 2.72, "Zn53–O129": 2.95, "O61–Al184": 3.3, "Al186–O250": 2.32}, "largest_move_of_a_host_atom_angstrom": {"within 5 Å": 1.47, "beyond": 1.3}, "localised_orbitals": [{"eV": 2.81, "spin": "both", "filling": 0.0, "share_on_the_near_atoms": 0.94, "largest_shares": {"N271": 0.45, "O117": 0.27, "O70": 0.13}}], "included_correction_for_periodic_images_eV": 1.67, "near_atoms_angstrom": {"O253": [0.4, 0.3, -1.48], "O61": [0.69, 1.12, 1.34], "Ga8": [0.62, 1.77, -0.45], "Al168": [-0.48, 1.98], "In12": [1.31, -1.51, -0.93], "O119": [-0.53, -2.46, -0.63], "O259": [1.8, -1.51, 1.1], "O225": [-2.54, -0.77, 0.41], "O133": [-0.85, -1.16, 2.5], "O204": [-0.61, 2.91, 0.25], "Ga7": [-2.19, -1.8, -1.15], "Zn53": [-0.35, 0.02, -3.23], "Al172": [-0.05, 2.69, 2.07], "In25": [-3.08, 1.19, 1.0], "Al146": [-2.39, -1.92, 1.81], "O229": [-1.82, 2.14, 2.36], "O246": [1.69, 3.04, -1.28], "O117": [-2.96, 1.25, -1.92], "O74": [2.54, -1.46, -2.61], "Ga18": [1.72, 2.97, -3.11], "N271": [-3.93, 0.96, -2.54], "O81": [0.56, -1.2, -4.67], "O129": [2.03, 1.47, -4.19], "O106": [-4.31, 2.5, -0.02], "O122": [-4.29, 0.49, 2.53], "In10": [2.54, -0.55, -4.58], "O78": [0.47, 4.0, -4.01], "O70": [-4.4, 1.95, -3.25], "Zn41": [1.06, -3.33, -4.68], "O85": [3.29, 3.75, -3.76], "O104": [4.64, -0.71, -4.3], "O132": [3.15, -3.16, -5.38], "O263": [3.0, -0.53, -6.75], "In38": [5.25, -2.69, -4.75], "In6": [3.45, -5.36, -4.65], "In24": [2.65, -2.59, -7.41]}}, "change of HSE06's formation energy in a cell of twice the area, eV": -0.08}, {"charge": "+4", "formation_energy_eV": {"HSE06": -3.41, "HISS": -5.36, "r²SCAN": 0.82}, "in_HSE06": {"net_spin_moment_mu_B": 1, "atoms": [{"atom": "N271", "bonds_angstrom": {"O117": 1.139, "In39": 2.464}, "bond_angles_degrees": [126.6], "iao_charge": 0.16}, {"atom": "O117", "bonds_angstrom": {"N271": 1.139}, "iao_charge": -0.03, "iao_charge_in_the_clean_stack": -0.82}, {"atom": "Ga8", "bonds_angstrom": {"O253": 1.803, "O204": 1.824, "O246": 1.855, "O61": 1.902}, "bond_angles_degrees": [83.0, 97.8, 105.0, 112.4, 128.5, 130.0], "iao_charge": 1.16, "iao_charge_in_the_clean_stack": 1.11}, {"atom": "In10", "bonds_angstrom": {"O81": 2.086, "O104": 2.101, "O129": 2.114, "O74": 2.194, "O263": 2.206}, "iao_charge": 1.14, "iao_charge_in_the_clean_stack": 1.1}, {"atom": "O132", "bonds_angstrom": {"In24": 2.156, "Zn41": 2.199, "In38": 2.254, "In6": 2.31}, "bond_angles_degrees": [89.2, 89.4, 94.6, 115.1, 126.5, 143.4], "iao_charge": -0.92, "iao_charge_in_the_clean_stack": -0.91}, {"atom": "Ga18", "bonds_angstrom": {"O246": 1.835, "O78": 1.855, "O85": 1.86, "O129": 1.87}, "bond_angles_degrees": [94.5, 99.0, 101.3, 112.4, 115.6, 128.5], "iao_charge": 1.07, "iao_charge_in_the_clean_stack": 1.06}, {"atom": "O253", "bonds_angstrom": {"Ga8": 1.803, "Zn53": 1.945, "In12": 2.102}, "bond_angles_degrees": [107.8, 120.0, 130.3], "iao_charge": -0.93, "iao_charge_in_the_clean_stack": -0.9}, {"atom": "In21", "bonds_angstrom": {"O110": 2.08, "O203": 2.122, "O237": 2.158, "O67": 2.179, "O265": 2.199}, "iao_charge": 1.23, "iao_charge_in_the_clean_stack": 1.2}], "new_bonds_angstrom": {"In6–O132": 2.31, "Ga8–O61": 1.9, "Ga8–O246": 1.86, "Ga11–O264": 2.07, "In12–O253": 2.1, "Ga18–O129": 1.87, "In39–O72": 2.14, "In39–O242": 2.19, "In39–N271": 2.46, "Zn44–O104": 2.12, "Zn53–O102": 2.2, "O73–Al151": 1.92, "O117–N271": 1.14, "O139–Al141": 2.1, "Al172–O221": 1.96}, "broken_bonds_angstrom": {"Ga8–O117": 5.25, "In10–O132": 2.89, "Ga18–O253": 3.38, "In21–O72": 2.81, "In25–O117": 3.54, "In31–O117": 3.66, "In39–O70": 3.06, "In39–O102": 3.02, "In40–O246": 3.5, "Zn44–O264": 2.77, "Zn53–O129": 2.57, "O61–Al184": 3.3, "Al151–O233": 2.79}, "largest_move_of_a_host_atom_angstrom": {"within 5 Å": 2.49, "beyond": 1.33}, "hirshfeld_spins": {"N271": 0.51, "O117": 0.36}, "hyperfine_couplings_MHz": [{"atom": "O117", "isotope": "O-17", "isotropic": -28.9, "principal_values": [-169.3, 40.6, 42.2]}, {"atom": "In39", "isotope": "In-115", "isotropic": 74.8, "principal_values": [53.9, 55.6, 114.8]}, {"atom": "N271", "isotope": "N-14", "isotropic": 17.5, "principal_values": [-16.1, -15.3, 83.9]}, {"atom": "O218", "isotope": "O-17", "isotropic": -5.2, "principal_values": [-12.8, -1.5, -1.2]}], "localised_orbitals": [{"eV": -0.26, "spin": "up", "filling": 1.0, "share_on_the_near_atoms": 0.92, "largest_shares": {"N271": 0.46, "O117": 0.32}}, {"eV": 2.92, "spin": "up", "filling": 0.0, "share_on_the_near_atoms": 0.92, "largest_shares": {"N271": 0.52, "O117": 0.3}}, {"eV": 3.27, "spin": "down", "filling": 0.0, "share_on_the_near_atoms": 0.87, "largest_shares": {"N271": 0.44, "O117": 0.27}}, {"eV": 3.34, "spin": "down", "filling": 0.0, "share_on_the_near_atoms": 0.9, "largest_shares": {"N271": 0.45, "O117": 0.28}}], "near_atoms_angstrom": {"O253": [0.44, 0.31, -1.45], "O61": [0.74, 1.12, 1.36], "Ga8": [0.68, 1.77, -0.43], "Al168": [0.76, -0.49, 1.98], "In12": [1.34, -1.51, -0.91], "O119": [-0.48, -2.46, -0.55], "O225": [-2.49, 0.42], "O259": [1.84, -1.51, 1.13], "O133": [-0.82, -1.19, 2.52], "O204": [-0.54, 2.93, 0.27], "Ga7": [-2.11, -1.82, -1.11], "Zn53": [-0.19, 0.14, -3.28], "Al172": [0.02, 2.7, 2.09], "In25": [-3.03, 1.22, 1.01], "Al146": [-2.36, -1.91, 1.82], "O229": [-1.76, 2.15, 2.37], "O246": [1.79, 3.03, -1.24], "O74": [2.52, -1.47, -2.62], "O117": [-3.99, 0.23, -2.24], "Ga18": [1.81, 2.95, -3.07], "O129": [1.85, 1.43, -4.17], "O81": [0.59, -1.17, -4.66], "N271": [-3.82, -0.32, -3.22], "In10": [2.57, -0.51, -4.59], "O78": [0.54, 3.99, -3.93], "In39": [-2.52, 0.49, -5.16], "Zn41": [1.07, -3.31, -4.68], "O85": [3.35, 3.7, -3.79], "O104": [4.63, -0.76, -4.31], "O132": [3.14, -3.22, -5.4], "O263": [2.94, -0.57, -6.77], "In38": [5.25, -2.71, -4.79], "In6": [3.47, -5.38, -4.65], "In24": [2.6, -2.62, -7.4], "O110": [-5.07, -1.95, -6.57], "O237": [-2.99, -4.27, -6.98], "In21": [-3.51, -2.38, -7.88], "O265": [-1.47, -2.66, -8.64], "O203": [-3.49, -0.56, -8.98], "O67": [-3.77, -3.66, -9.61]}}, "change of HSE06's formation energy in a cell of twice the area, eV": 0.74, "higher_forms_without_the_electronic_search": {"HSE06": [{"eV_higher": 0.25, "net_spin_moment_mu_B": 1, "new_bonds_angstrom": {"In6–O132": 2.29, "Ga8–O61": 1.9, "Ga8–O246": 1.85, "Ga11–O264": 2.08, "In12–O253": 2.1, "Ga18–O129": 1.87, "In39–O72": 2.13, "In39–O242": 2.2, "Zn44–O104": 2.08, "Zn53–O102": 2.13, "O73–Al151": 1.92, "O117–N271": 1.14, "O139–Al141": 2.1, "Al172–O221": 1.96}, "broken_bonds_angstrom": {"Ga8–O117": 4.62, "In10–O132": 2.92, "Ga18–O253": 3.38, "In21–O72": 2.8, "In25–O117": 3.1, "In31–O117": 3.39, "In39–O70": 3.12, "In39–O102": 2.96, "In40–O246": 3.51, "Zn44–O264": 2.8, "Zn53–O129": 2.68, "O61–Al184": 3.31, "Al151–O233": 2.79}}], "r²SCAN": [{"eV_higher": 0.14, "net_spin_moment_mu_B": 1, "new_bonds_angstrom": {"In6–O132": 2.33, "Ga8–O61": 1.9, "Ga8–O246": 1.86, "Ga11–O264": 2.08, "In12–O253": 2.1, "In39–O72": 2.16, "In39–O242": 2.29, "In39–N271": 2.49, "Zn44–O104": 2.07, "O117–N271": 1.16, "Al172–O221": 1.97}, "broken_bonds_angstrom": {"Ga8–O117": 4.68, "In10–O132": 2.79, "Ga18–O253": 3.35, "In25–O117": 3.04, "In31–O117": 3.34, "In39–O70": 3.1, "In39–O102": 2.64, "In40–O246": 3.44, "Zn44–O264": 2.8, "O61–Al184": 3.27, "Al186–O250": 2.33}}, {"eV_higher": 0.42, "net_spin_moment_mu_B": 1, "new_bonds_angstrom": {"Ga8–O61": 1.9, "Ga8–O246": 1.87, "In12–O253": 2.1, "In39–O72": 2.2, "Zn43–O104": 2.12, "O70–N271": 1.42, "O117–N271": 1.33, "Al172–O221": 1.98}, "broken_bonds_angstrom": {"Ga8–O117": 3.55, "Ga18–O253": 3.34, "In36–O70": 3.16, "In40–O246": 3.33, "Zn43–O85": 2.48, "O61–Al184": 3.28, "Al186–O250": 2.36}}, {"eV_higher": 0.9, "net_spin_moment_mu_B": 1, "new_bonds_angstrom": {"Ga7–N271": 2.27, "Ga8–O61": 1.89, "Ga8–O246": 1.84, "Ga11–O264": 2.15, "In12–O253": 2.27, "Zn44–O104": 2.15, "O73–Al151": 1.92, "O117–N271": 1.3, "O139–Al141": 2.13, "Al172–O221": 1.92, "O253–N271": 1.43}, "broken_bonds_angstrom": {"Ga18–O253": 3.34, "In31–O117": 3.34, "In40–O246": 3.54, "Zn44–O264": 2.55, "O61–Al184": 3.44, "Al151–O233": 2.85, "Al186–O250": 2.3}}, {"eV_higher": 1.69, "net_spin_moment_mu_B": 1, "new_bonds_angstrom": {"Ga8–O130": 1.9, "Ga8–O246": 1.99, "Ga11–O264": 2.15, "In12–N271": 2.5, "Zn44–O104": 2.15, "O61–N271": 1.5, "O73–Al151": 1.92, "O115–Al182": 2.23, "O117–N271": 1.27, "O134–Al171": 2.2, "O139–Al141": 2.11, "Al172–O221": 1.92}, "broken_bonds_angstrom": {"In31–O117": 3.95, "In40–O130": 2.65, "Zn44–O264": 2.58, "O61–Al184": 3.37, "Al151–O233": 2.83, "Al186–O250": 2.33}}]}}, {"charge": "+3", "formation_energy_eV": {"HSE06": -1.51, "HISS": -3.0, "r²SCAN": 1.75}, "in_HSE06": {"net_spin_moment_mu_B": 2, "atoms": [{"atom": "N271", "bonds_angstrom": {"O117": 1.225, "In39": 2.24}, "bond_angles_degrees": [117.5], "iao_charge": -0.18}, {"atom": "O117", "bonds_angstrom": {"N271": 1.225}, "iao_charge": -0.23, "iao_charge_in_the_clean_stack": -0.82}, {"atom": "Ga8", "bonds_angstrom": {"O253": 1.795, "O204": 1.826, "O246": 1.855, "O61": 1.908}, "bond_angles_degrees": [83.0, 97.3, 105.2, 111.2, 128.7, 132.3], "iao_charge": 1.16, "iao_charge_in_the_clean_stack": 1.11}, {"atom": "In10", "bonds_angstrom": {"O81": 2.069, "O104": 2.082, "O129": 2.104, "O74": 2.176, "O263": 2.233}, "iao_charge": 1.15, "iao_charge_in_the_clean_stack": 1.1}, {"atom": "O132", "bonds_angstrom": {"In24": 2.145, "Zn41": 2.208, "In38": 2.261, "In6": 2.301}, "bond_angles_degrees": [88.9, 89.5, 93.9, 114.7, 128.7, 144.1], "iao_charge": -0.92, "iao_charge_in_the_clean_stack": -0.91}, {"atom": "Ga18", "bonds_angstrom": {"O246": 1.836, "O78": 1.855, "O85": 1.863, "O129": 1.867}, "bond_angles_degrees": [94.0, 100.0, 100.5, 112.1, 114.7, 130.3], "iao_charge": 1.07, "iao_charge_in_the_clean_stack": 1.06}, {"atom": "O253", "bonds_angstrom": {"Ga8": 1.795, "Zn53": 1.958, "In12": 2.099}, "bond_angles_degrees": [105.4, 120.4, 133.3], "iao_charge": -0.93, "iao_charge_in_the_clean_stack": -0.9}, {"atom": "In21", "bonds_angstrom": {"O110": 2.07, "O203": 2.123, "O237": 2.156, "O265": 2.187, "O67": 2.197}, "iao_charge": 1.22, "iao_charge_in_the_clean_stack": 1.2}], "new_bonds_angstrom": {"In6–O132": 2.3, "Ga8–O61": 1.91, "Ga8–O246": 1.86, "Ga11–O264": 2.06, "In12–O253": 2.1, "Ga18–O129": 1.87, "In39–O72": 2.26, "In39–N271": 2.24, "Zn44–O104": 2.07, "Zn53–O102": 2.06, "Zn59–O138": 2.29, "O73–Al151": 1.92, "O117–N271": 1.23, "O139–Al141": 2.11, "Al172–O221": 1.97}, "broken_bonds_angstrom": {"Ga8–O117": 4.87, "In10–O132": 2.91, "Ga18–O253": 3.34, "In21–O72": 2.81, "In25–O117": 3.15, "In31–O117": 3.99, "In39–O70": 2.61, "In39–O102": 2.92, "In40–O246": 3.54, "Zn44–O264": 2.81, "Zn53–O129": 2.68, "O61–Al184": 3.3, "Al151–O233": 2.79}, "largest_move_of_a_host_atom_angstrom": {"within 5 Å": 2.25, "beyond": 1.35}, "hirshfeld_spins": {"N271": 1.01, "O117": 0.65}, "hyperfine_couplings_MHz": [{"atom": "In39", "isotope": "In-115", "isotropic": 368.8, "principal_values": [346.8, 350.2, 409.3]}, {"atom": "O117", "isotope": "O-17", "isotropic": -31.3, "principal_values": [-73.6, -48.7, 28.6]}, {"atom": "N271", "isotope": "N-14", "isotropic": 26.8, "principal_values": [-4.7, 34.0, 51.0]}, {"atom": "Ga7", "isotope": "Ga-69", "isotropic": 20.6, "principal_values": [16.9, 17.8, 27.1]}], "localised_orbitals": [{"eV": 0.41, "spin": "up", "filling": 1.0, "share_on_the_near_atoms": 0.94, "largest_shares": {"N271": 0.42, "O117": 0.31}}, {"eV": 0.74, "spin": "up", "filling": 1.0, "share_on_the_near_atoms": 0.96, "largest_shares": {"N271": 0.53, "O117": 0.33}}], "included_correction_for_periodic_images_eV": 0.37, "near_atoms_angstrom": {"O253": [0.47, 0.33, -1.46], "O61": [0.72, 1.13, 1.36], "Ga8": [0.69, 1.79, -0.43], "Al168": [0.76, -0.5, 1.96], "In12": [1.35, -1.49, -0.93], "O119": [-0.49, -2.37, -0.48], "O225": [-2.46, -0.73, 0.49], "O259": [1.86, -1.5, 1.12], "O133": [-0.79, -1.2, 2.54], "Ga7": [-2.14, -1.7, -1.13], "O204": [-0.5, 2.98, 0.27], "Zn53": [-0.22, 0.07, -3.28], "Al172": [0.01, 2.7, 2.08], "In25": [-3.04, 0.99], "Al146": [-2.33, -1.93, 1.83], "O229": [-1.76, 2.16, 2.35], "O246": [1.82, 3.02, -1.24], "O74": [2.58, -1.45, -2.62], "O117": [-3.6, -0.05, -1.85], "Ga18": [1.84, 2.92, -3.07], "O129": [1.89, 1.43, -4.2], "O81": [0.6, -1.19, -4.68], "N271": [-4.05, -0.28, -2.96], "In10": [2.56, -0.52, -4.59], "In39": [-2.86, 0.44, -4.72], "O78": [0.54, 3.94, -3.92], "Zn41": [1.03, -3.31, -4.72], "O85": [3.38, 3.68, -3.8], "O104": [4.61, -0.81, -4.41], "O132": [3.12, -3.25, -5.44], "O263": [2.94, -0.57, -6.79], "In38": [5.25, -2.77, -4.85], "In6": [3.44, -5.39, -4.65], "In24": [2.57, -2.62, -7.41], "O110": [-5.11, -2.0, -6.64], "O237": [-2.99, -4.27, -6.98], "In21": [-3.49, -2.38, -7.87], "O265": [-1.48, -2.67, -8.66], "O203": [-3.48, -0.57, -8.98], "O67": [-3.77, -3.67, -9.62]}}, "higher_forms_without_the_electronic_search": {"r²SCAN": [{"eV_higher": 0.16, "net_spin_moment_mu_B": 0, "new_bonds_angstrom": {"Ga7–N271": 2.24, "Ga8–O61": 1.91, "Ga8–O246": 1.86, "Ga11–O264": 2.19, "In12–O253": 2.1, "In39–N271": 2.27, "Zn44–O104": 2.12, "O117–N271": 1.22, "Al172–O221": 1.98}, "broken_bonds_angstrom": {"Ga8–O117": 3.73, "Ga18–O253": 3.27, "In31–O117": 2.84, "In39–O102": 2.51, "In40–O246": 3.43, "Zn44–O264": 2.63, "O61–Al184": 3.29, "Al186–O250": 2.33}}, {"eV_higher": 0.41, "net_spin_moment_mu_B": 0, "new_bonds_angstrom": {"In6–O132": 2.24, "Ga8–O61": 1.91, "Ga8–O246": 1.86, "Ga11–O264": 2.13, "In12–O253": 2.1, "In39–N271": 2.27, "Zn41–O74": 2.21, "Zn44–O104": 2.04, "Zn44–N271": 2.06, "O117–N271": 1.22, "Al172–O221": 1.98}, "broken_bonds_angstrom": {"Ga8–O117": 4.29, "In10–O132": 2.95, "Ga18–O253": 3.35, "In25–O117": 2.69, "In31–O117": 3.0, "In39–O70": 2.82, "In40–O246": 3.41, "Zn44–O74": 3.38, "Zn44–O264": 2.72, "O61–Al184": 3.27, "Al186–O250": 2.33}}, {"eV_higher": 1.13, "net_spin_moment_mu_B": 2, "new_bonds_angstrom": {"Ga8–O130": 1.92, "Ga8–O246": 1.97, "Ga11–O264": 2.15, "In12–N271": 2.34, "Zn44–O104": 2.19, "O117–N271": 1.25, "Al168–N271": 2.15, "Al172–O221": 2.02}, "broken_bonds_angstrom": {"In25–O117": 2.51, "In31–O117": 3.96, "In40–O130": 2.59, "Zn44–O264": 2.54}}, {"eV_higher": 1.27, "net_spin_moment_mu_B": 0, "new_bonds_angstrom": {"Ga7–N271": 2.12, "Ga8–O61": 1.92, "Ga8–O246": 1.88, "Ga11–O264": 2.21, "In12–O253": 2.11, "Zn44–O104": 2.16, "Zn53–N271": 2.13, "O73–Al151": 1.93, "O117–N271": 1.41, "O139–Al141": 2.16, "Al172–O221": 1.94, "O253–N271": 1.54}, "broken_bonds_angstrom": {"Ga18–O253": 3.37, "In31–O117": 3.26, "In40–O246": 3.55, "Zn44–O264": 2.46, "O61–Al184": 3.36, "Al151–O233": 2.85}}, {"eV_higher": 1.46, "net_spin_moment_mu_B": 0, "new_bonds_angstrom": {"Ga8–O130": 1.92, "Ga8–O246": 2.1, "Ga11–O264": 2.15, "In12–N271": 2.29, "Zn44–O104": 2.18, "O61–N271": 1.77, "O115–Al182": 2.25, "O134–Al171": 2.21, "Al168–N271": 1.96, "Al172–O221": 1.97}, "broken_bonds_angstrom": {"In31–O117": 3.99, "In40–O130": 2.65, "Zn44–O264": 2.55, "O61–Al184": 3.18}}, {"eV_higher": 2.49, "net_spin_moment_mu_B": 0, "new_bonds_angstrom": {"Ga8–O130": 2.01, "Ga8–N271": 2.1, "In12–N271": 2.4, "O61–N271": 1.3, "Al172–O221": 1.95}, "broken_bonds_angstrom": {"O61–Al184": 3.5, "Al176–O221": 2.33, "Al186–O250": 2.52}}, {"eV_higher": 2.68, "net_spin_moment_mu_B": 0, "new_bonds_angstrom": {"Ga8–O130": 1.95, "In12–O253": 2.15, "In12–N271": 2.3, "Zn47–O268": 2.01, "Al172–O221": 1.98}, "broken_bonds_angstrom": {"In12–O268": 3.2, "Ga18–O253": 2.97, "O61–Al184": 3.39, "Al176–O221": 2.31, "Al186–O250": 2.51}}, {"eV_higher": 3.21, "net_spin_moment_mu_B": 0, "new_bonds_angstrom": {"Ga7–O117": 1.85, "Ga8–O130": 1.93, "Ga11–O264": 2.07, "In12–O253": 2.12, "In12–N271": 2.17, "In14–O225": 2.34, "Zn44–O104": 2.12, "O82–Al149": 1.97, "O84–Al182": 1.9, "O134–Al171": 2.16, "Al168–N271": 1.87, "O259–N271": 1.24}, "broken_bonds_angstrom": {"Ga7–O84": 3.43, "In12–O259": 2.96, "Ga18–O253": 2.85, "In31–O117": 3.34, "Zn44–O264": 2.61, "O82–Al171": 2.36, "O82–Al176": 2.89, "Al168–O259": 2.32}}]}}, {"charge": "+2", "formation_energy_eV": {"HSE06": 0.92, "HISS": 0.05, "r²SCAN": 2.91}, "in_HSE06": {"net_spin_moment_mu_B": 1, "atoms": [{"atom": "N271", "bonds_angstrom": {"O117": 1.312, "Ga7": 2.044, "In39": 2.148}, "bond_angles_degrees": [108.8, 115.0, 119.0], "iao_charge": -0.29}, {"atom": "O117", "bonds_angstrom": {"N271": 1.312, "In25": 2.245}, "bond_angles_degrees": [111.7], "iao_charge": -0.37, "iao_charge_in_the_clean_stack": -0.82}, {"atom": "Ga8", "bonds_angstrom": {"O253": 1.797, "O204": 1.82, "O246": 1.857, "O61": 1.918}, "bond_angles_degrees": [81.9, 95.0, 107.5, 109.5, 125.4, 138.8], "iao_charge": 1.16, "iao_charge_in_the_clean_stack": 1.11}, {"atom": "In10", "bonds_angstrom": {"O81": 2.095, "O129": 2.109, "O104": 2.148, "O74": 2.162, "O263": 2.185}, "iao_charge": 1.14, "iao_charge_in_the_clean_stack": 1.1}, {"atom": "O132", "bonds_angstrom": {"In24": 2.171, "In38": 2.224, "Zn41": 2.228, "In6": 2.312}, "bond_angles_degrees": [88.8, 89.1, 93.2, 115.3, 126.3, 145.5], "iao_charge": -0.92, "iao_charge_in_the_clean_stack": -0.91}, {"atom": "Ga18", "bonds_angstrom": {"O246": 1.83, "O78": 1.843, "O129": 1.864, "O85": 1.87}, "bond_angles_degrees": [92.4, 101.4, 104.5, 111.3, 112.1, 130.5], "iao_charge": 1.07, "iao_charge_in_the_clean_stack": 1.06}, {"atom": "O253", "bonds_angstrom": {"Ga8": 1.797, "Zn53": 1.991, "In12": 2.093}, "bond_angles_degrees": [104.7, 119.5, 135.0], "iao_charge": -0.92, "iao_charge_in_the_clean_stack": -0.9}, {"atom": "In31", "bonds_angstrom": {"O130": 1.968, "O70": 2.0, "O112": 2.095, "O206": 2.173}, "bond_angles_degrees": [82.2, 90.8, 96.9, 109.8, 115.2, 157.7], "iao_charge": 1.25, "iao_charge_in_the_clean_stack": 1.25}], "new_bonds_angstrom": {"In6–O132": 2.31, "Ga7–N271": 2.04, "Ga8–O61": 1.92, "Ga8–O246": 1.86, "Ga11–O264": 2.13, "In12–O253": 2.09, "Ga18–O129": 1.86, "In39–N271": 2.15, "Zn44–O104": 2.11, "Zn53–O102": 2.11, "O117–N271": 1.31, "O134–Al171": 2.09, "Al172–O221": 1.95}, "broken_bonds_angstrom": {"Ga8–O117": 3.52, "In10–O132": 2.85, "Ga18–O253": 3.29, "In31–O117": 2.65, "In39–O102": 2.55, "In40–O246": 3.43, "Zn44–O264": 2.68, "Zn53–O129": 2.7, "O61–Al184": 3.32, "O134–Al179": 2.51, "Al186–O250": 2.34}, "largest_move_of_a_host_atom_angstrom": {"within 5 Å": 1.44, "beyond": 1.36}, "hirshfeld_spins": {"N271": 0.57, "O117": 0.33}, "hyperfine_couplings_MHz": [{"atom": "In39", "isotope": "In-115", "isotropic": -344.9, "principal_values": [-358.1, -345.8, -330.7]}, {"atom": "O117", "isotope": "O-17", "isotropic": -38.8, "principal_values": [-155.5, 16.3, 23.0]}, {"atom": "N271", "isotope": "N-14", "isotropic": 31.7, "principal_values": [-3.8, 1.3, 97.7]}, {"atom": "O102", "isotope": "O-17", "isotropic": -33.1, "principal_values": [-45.0, -27.9, -26.5]}], "localised_orbitals": [{"eV": 0.44, "spin": "up", "filling": 1.0, "share_on_the_near_atoms": 0.93, "largest_shares": {"N271": 0.34, "O117": 0.26, "In39": 0.07}}, {"spin": "down", "filling": 1.0, "share_on_the_near_atoms": 0.93, "largest_shares": {"N271": 0.34, "O117": 0.25, "In39": 0.08}}, {"eV": 0.85, "spin": "up", "filling": 1.0, "share_on_the_near_atoms": 0.96, "largest_shares": {"N271": 0.48, "O117": 0.33}}, {"eV": 4.42, "spin": "down", "filling": 0.0, "share_on_the_near_atoms": 0.55, "largest_shares": {"N271": 0.26, "O117": 0.14}}], "included_correction_for_periodic_images_eV": 0.17, "near_atoms_angstrom": {"O253": [0.37, 0.32, -1.57], "O61": [0.65, 1.13, 1.3], "Ga8": [0.54, 1.76, -0.51], "Al168": [0.73, -0.47, 1.93], "In12": [1.25, -1.49, -1.0], "O119": [-0.63, -2.31, -0.62], "O259": [1.8, -1.47, 1.06], "O225": [-2.61, -0.78, 0.52], "O133": [-0.83, -1.17, 2.5], "Ga7": [-2.29, -1.53, -1.28], "O204": [-0.52, 3.02, 0.26], "Al172": [-0.05, 2.71, 2.04], "O117": [-2.85, 1.33, -1.36], "In25": [-3.09, 1.24, 0.87], "Zn53": [-0.25, 0.01, -3.44], "Al146": [-2.4, -1.91, 1.82], "O229": [-1.84, 2.19, 2.3], "O246": [1.69, 2.98, -1.3], "N271": [-3.18, 0.19, -1.93], "O74": [2.53, -1.47, -2.65], "Ga18": [1.78, 2.86, -3.13], "O129": [1.94, 1.37, -4.23], "O130": [-1.51, 4.19, -2.0], "O81": [0.64, -1.25, -4.74], "In39": [-3.18, 0.45, -4.06], "In10": [2.62, -0.59, -4.62], "In31": [-3.2, 3.54, -2.78], "O78": [0.47, 3.88, -3.93], "Zn41": [1.08, -3.39, -4.73], "O70": [-4.45, 2.26, -3.67], "O85": [3.33, 3.63, -3.81], "O104": [4.73, -0.81, -4.28], "O112": [-4.29, 4.96, -1.7], "O206": [-2.76, 4.07, -4.84], "O132": [3.21, -3.27, -5.39], "O263": [3.06, -0.63, -6.76], "In38": [5.29, -2.8, -4.77], "In6": [3.51, -5.44, -4.64], "In24": [2.68, -2.68, -7.41]}}, "higher_forms_without_the_electronic_search": {"HSE06": [{"eV_higher": 0.13, "net_spin_moment_mu_B": 1, "new_bonds_angstrom": {"In6–O132": 2.3, "Ga7–O117": 1.99, "Ga8–O61": 1.92, "Ga8–O246": 1.86, "Ga11–O264": 2.06, "In12–O253": 2.1, "Ga18–O129": 1.86, "In39–N271": 2.1, "Zn44–O104": 2.1, "Zn44–N271": 2.03, "Zn53–O102": 2.07, "Zn59–O138": 2.18, "O117–N271": 1.31, "Al172–O221": 1.97}, "broken_bonds_angstrom": {"Ga8–O117": 4.8, "In10–O132": 2.89, "Ga18–O253": 3.3, "In25–O117": 2.86, "In31–O117": 4.37, "In39–O102": 2.69, "In40–O246": 3.47, "Zn44–O264": 2.78, "Zn53–O129": 2.68, "O61–Al184": 3.29, "Al186–O250": 2.3}}], "r²SCAN": [{"eV_higher": 0.19, "net_spin_moment_mu_B": 1, "new_bonds_angstrom": {"In6–O132": 2.33, "Ga7–O117": 2.0, "Ga8–O61": 1.92, "Ga8–O246": 1.86, "Ga11–O264": 2.06, "In12–O253": 2.1, "In39–N271": 2.13, "Zn44–O104": 2.11, "Zn44–N271": 2.02, "Zn53–O102": 2.11, "Zn59–O138": 2.18, "Al172–O221": 1.97}, "broken_bonds_angstrom": {"Ga8–O117": 4.84, "In10–O132": 2.83, "Ga18–O253": 3.28, "In25–O117": 2.84, "In31–O117": 4.35, "In39–O102": 2.58, "In40–O246": 3.43, "Zn44–O264": 2.74, "Zn53–O129": 2.55, "O61–Al184": 3.28, "Al186–O250": 2.31}}, {"eV_higher": 0.49, "net_spin_moment_mu_B": 1, "new_bonds_angstrom": {"Ga8–O130": 1.9, "Ga8–O246": 2.22, "In12–N271": 2.16, "O115–Al182": 2.23, "O117–N271": 1.35, "O134–Al171": 2.22, "Al168–N271": 1.97}, "broken_bonds_angstrom": {"In31–O117": 4.0, "In40–O130": 2.76}}, {"eV_higher": 0.57, "net_spin_moment_mu_B": 1, "new_bonds_angstrom": {"In6–O132": 2.47, "Ga8–O130": 1.85, "Ga8–N271": 1.92, "In12–N271": 2.17, "Zn43–O104": 2.15, "O82–Al149": 2.04, "O117–Al168": 1.92, "O117–N271": 1.33, "O134–Al171": 2.09}, "broken_bonds_angstrom": {"Ga8–O117": 2.62, "Ga18–O129": 2.99, "In25–O117": 2.64, "In31–O117": 5.25, "In40–O130": 3.51, "Zn41–O132": 2.52, "Zn43–O85": 2.86, "O82–Al176": 2.77}}, {"eV_higher": 0.73, "net_spin_moment_mu_B": 1, "new_bonds_angstrom": {"Ga8–O130": 2.1, "Ga8–N271": 2.09, "In12–O253": 2.36, "In12–N271": 2.24, "Zn47–O268": 2.0, "O61–N271": 1.39, "Al172–O221": 1.99}, "broken_bonds_angstrom": {"In12–O268": 3.41, "O61–Al184": 3.14, "Al186–O250": 2.38}}, {"eV_higher": 0.81, "net_spin_moment_mu_B": 1, "new_bonds_angstrom": {"Ga8–O130": 2.21, "Ga8–N271": 2.07, "In12–N271": 2.44, "O61–N271": 1.4, "Al172–O221": 1.99}, "broken_bonds_angstrom": {"O61–Al184": 3.18, "Al186–O250": 2.29}}, {"eV_higher": 1.04, "net_spin_moment_mu_B": 1, "new_bonds_angstrom": {"Ga8–O130": 1.93, "Ga8–N271": 1.9, "In12–O117": 2.17, "Zn43–O104": 2.14, "O117–N271": 1.38, "O134–Al171": 2.13, "Al168–N271": 2.07, "Al170–O222": 2.26, "Al172–O221": 2.01}, "broken_bonds_angstrom": {"Ga8–O117": 2.39, "In25–O117": 3.71, "In31–O117": 4.57, "In40–O130": 3.94, "Zn43–O85": 2.62, "Al165–O222": 2.62}}, {"net_spin_moment_mu_B": 1, "new_bonds_angstrom": {"Ga7–O117": 1.85, "Ga8–O130": 1.91, "Ga11–O264": 2.07, "In12–O253": 2.49, "In12–N271": 2.06, "In14–O225": 2.38, "Zn44–O104": 2.13, "O82–Al149": 1.98, "O84–Al182": 1.9, "O134–Al171": 2.18, "Al168–N271": 1.84, "O259–N271": 1.38}, "broken_bonds_angstrom": {"Ga7–O84": 3.35, "In12–O259": 2.87, "In31–O117": 3.39, "Zn44–O264": 2.62, "O82–Al176": 2.86}}]}}, {"charge": "+1", "formation_energy_eV": {"HSE06": 3.37, "HISS": 3.14, "r²SCAN": 4.29}, "in_HSE06": {"net_spin_moment_mu_B": 0, "atoms": [{"atom": "N271", "bonds_angstrom": {"O61": 1.519, "Al168": 1.919, "Ga8": 1.967, "In12": 2.159}, "bond_angles_degrees": [61.4, 87.4, 100.4, 104.5, 114.4, 165.8], "iao_charge": -0.59}, {"atom": "In12", "bonds_angstrom": {"O74": 2.025, "N271": 2.159, "O119": 2.166, "O259": 2.169}, "bond_angles_degrees": [81.3, 85.3, 85.4, 113.1, 116.5, 153.8], "iao_charge": 1.2, "iao_charge_in_the_clean_stack": 1.26}, {"atom": "O268", "bonds_angstrom": {"Al180": 1.853, "In3": 2.003, "Zn47": 2.014}, "bond_angles_degrees": [104.4, 105.7, 141.6], "iao_charge": -0.98, "iao_charge_in_the_clean_stack": -0.87}, {"atom": "Zn47", "bonds_angstrom": {"O246": 1.881, "O216": 1.948, "O268": 2.014, "O226": 2.164}, "bond_angles_degrees": [73.9, 92.5, 110.8, 111.0, 128.0, 140.2], "iao_charge": 1.53, "iao_charge_in_the_clean_stack": 1.53}, {"atom": "O240", "bonds_angstrom": {"Al164": 1.765, "Al153": 1.813, "Al172": 1.885}, "bond_angles_degrees": [96.7, 122.2, 133.6], "iao_charge": -0.9, "iao_charge_in_the_clean_stack": -0.94}, {"atom": "O61", "bonds_angstrom": {"N271": 1.519, "Al168": 1.788, "Al172": 1.881}, "bond_angles_degrees": [70.4, 112.9, 136.9], "iao_charge": -0.56, "iao_charge_in_the_clean_stack": -0.91}, {"atom": "Al184", "bonds_angstrom": {"O211": 1.764, "O221": 1.777, "O137": 1.87, "O250": 1.881, "O200": 2.063}, "iao_charge": 1.33, "iao_charge_in_the_clean_stack": 1.3}], "new_bonds_angstrom": {"Ga8–N271": 1.97, "In12–N271": 2.16, "Zn47–O268": 2.01, "O61–N271": 1.52, "Al168–N271": 1.92}, "broken_bonds_angstrom": {"In12–O268": 3.33, "Zn47–O240": 3.1, "O61–Al184": 3.11}, "largest_move_of_a_host_atom_angstrom": {"within 5 Å": 0.98, "beyond": 0.64}, "localised_orbitals": [{"eV": 0.39, "spin": "both", "filling": 1.0, "share_on_the_near_atoms": 0.92, "largest_shares": {"N271": 0.48, "O61": 0.23}}], "included_correction_for_periodic_images_eV": 0.11, "near_atoms_angstrom": {"N271": [-0.06, 0.44, 0.34], "In12": [1.1, -0.87, -0.93], "O61": [1.14, 1.42], "Al168": [0.58, -0.59, 1.83], "Ga8": [-0.51, 1.86, -0.94], "O119": [-0.58, -2.23], "O259": [1.72, -1.66, 0.99], "O253": [0.81, 1.45, -2.14], "O133": [-0.98, -1.22, 2.5], "O225": [-2.83, -0.89, 0.32], "O117": [-2.31, 1.6, -1.24], "Ga7": [-2.35, -1.84, -1.23], "O204": [-0.34, 3.26, 0.25], "Al172": [-0.01, 2.77, 1.97], "In25": [-3.1, 1.25, 0.68], "O229": [-1.83, 2.19, 2.15], "Al146": [-2.51, -1.9, 1.75], "O74": [2.42, -1.26, -2.41], "O250": [1.4, -0.41, 3.51], "Al180": [2.41, -3.37, 1.27], "O240": [1.71, 3.53, 1.98], "O268": [2.48, -3.87, -0.51], "O221": [0.19, 2.47, 4.01], "Al184": [1.35, 4.47], "O246": [1.62, 4.26, -1.66], "Al164": [3.29, 2.97, 2.52], "In3": [3.19, -3.27, -2.29], "O200": [-0.38, 0.28, 5.1], "O137": [2.95, 2.06, 4.01], "Al153": [1.17, 5.25, 2.2], "Zn47": [2.77, 5.13, -0.46], "O216": [4.45, 4.17, -0.28], "O226": [2.83, -5.2, 1.6], "O211": [2.11, 1.02, 6.05]}}, "change of HSE06's formation energy in a cell of twice the area, eV": 0.11, "higher_forms_without_the_electronic_search": {"HSE06": [{"eV_higher": 0.07, "net_spin_moment_mu_B": 0, "new_bonds_angstrom": {"Ga8–N271": 1.93, "Ga11–O264": 2.22, "In12–N271": 2.24, "Zn44–O104": 2.18, "O61–N271": 1.54, "O134–Al171": 2.05, "Al168–N271": 1.89}, "broken_bonds_angstrom": {"Zn44–O264": 2.52, "O61–Al184": 3.16, "O134–Al179": 2.56}}], "r²SCAN": [{"eV_higher": 0.11, "net_spin_moment_mu_B": 0, "new_bonds_angstrom": {"Ga8–N271": 1.93, "In12–N271": 2.26, "O61–N271": 1.58, "Al168–N271": 1.89}, "broken_bonds_angstrom": {"O61–Al184": 3.12}}, {"eV_higher": 0.16, "net_spin_moment_mu_B": 0, "new_bonds_angstrom": {"Ga7–O117": 2.22, "Ga8–O130": 1.98, "Ga8–N271": 1.93, "In12–N271": 2.16, "In14–O225": 2.38, "O115–Al182": 2.06, "O117–N271": 1.56, "O134–Al171": 2.04, "Al168–N271": 1.97}, "broken_bonds_angstrom": {"Ga18–O129": 2.68, "In31–O117": 4.07, "In40–O130": 3.34, "Zn43–O85": 2.52}}, {"eV_higher": 0.21, "net_spin_moment_mu_B": 0, "new_bonds_angstrom": {"In6–O132": 2.27, "Ga7–N271": 2.04, "Ga8–O61": 1.92, "Ga8–O246": 1.87, "In12–O253": 2.1, "In39–N271": 2.15, "Zn41–O74": 2.2, "Zn44–N271": 2.01, "Zn53–O102": 2.14, "O117–N271": 1.51, "O134–Al171": 2.11, "Al172–O221": 1.98}, "broken_bonds_angstrom": {"Ga8–O117": 3.77, "In10–O132": 2.93, "Ga18–O253": 3.25, "In40–O246": 3.36, "Zn44–O74": 3.79, "Zn53–O129": 2.6, "O61–Al184": 3.29, "O134–Al179": 2.41, "Al186–O250": 2.36}}, {"eV_higher": 0.42, "net_spin_moment_mu_B": 0, "new_bonds_angstrom": {"Ga8–N271": 1.94, "In12–N271": 2.23, "O105–Al153": 2.01, "Al168–N271": 2.06, "Al170–O222": 2.21, "O225–N271": 1.55}, "broken_bonds_angstrom": {"In25–O225": 3.1, "In40–O105": 3.19, "O97–Al187": 2.43, "O134–Al179": 2.73, "Al165–O222": 2.74}}, {"eV_higher": 1.02, "net_spin_moment_mu_B": 0, "new_bonds_angstrom": {"Ga7–O117": 1.85, "Ga8–O130": 1.91, "Ga11–O264": 2.08, "In12–N271": 2.03, "Zn44–O104": 2.2, "O82–Al149": 2.01, "O84–Al182": 1.9, "O134–Al171": 2.16, "Al168–N271": 1.84, "O259–N271": 1.59}, "broken_bonds_angstrom": {"Ga7–O84": 3.38, "In12–O259": 2.74, "In31–O117": 3.41, "Zn44–O264": 2.55, "O82–Al176": 2.83}}, {"eV_higher": 1.05, "net_spin_moment_mu_B": 0, "new_bonds_angstrom": {"Ga8–N271": 2.01, "In12–O61": 2.15, "In12–O253": 2.23, "Zn47–O268": 1.99, "O61–N271": 1.57, "Al168–N271": 1.85, "Al169–O259": 2.17, "Al172–N271": 1.98}, "broken_bonds_angstrom": {"In12–O268": 3.55, "O61–Al172": 3.05, "O61–Al184": 3.88, "Al186–O250": 2.4}}, {"eV_higher": 1.22, "net_spin_moment_mu_B": 0, "new_bonds_angstrom": {"Ga8–N271": 1.9, "In12–N271": 2.12, "Al168–N271": 1.94}}, {"eV_higher": 1.52, "net_spin_moment_mu_B": 0, "new_bonds_angstrom": {"Ga7–O117": 1.89, "Ga8–N271": 1.91, "Ga11–O264": 2.05, "In12–N271": 2.07, "In14–O225": 2.38, "Zn44–O104": 2.12, "O84–Al182": 1.89, "O134–Al171": 2.07, "Al168–N271": 1.86, "O259–N271": 1.65}, "broken_bonds_angstrom": {"Ga7–O84": 3.49, "Ga18–O129": 2.63, "In31–O117": 3.34, "Zn44–O264": 2.63, "O134–Al179": 2.47, "Al180–O259": 3.01}}]}}, {"charge": "0", "formation_energy_eV": {"HSE06": 4.83, "HISS": 4.97, "r²SCAN": 4.77}, "in_HSE06": {"net_spin_moment_mu_B": 1, "atoms": [{"atom": "N271", "bonds_angstrom": {"Ga8": 1.886, "Al168": 1.948, "In12": 2.101}, "bond_angles_degrees": [94.0, 121.9, 135.1], "iao_charge": -0.64}, {"atom": "In40", "bonds_angstrom": {"O130": 2.079, "O78": 2.104, "O246": 2.13, "O90": 2.139, "O103": 2.157}, "iao_charge": 1.26, "iao_charge_in_the_clean_stack": 1.28}, {"atom": "O105", "bonds_angstrom": {"Al149": 1.737, "Al169": 1.739, "Al153": 2.008}, "bond_angles_degrees": [93.1, 120.6, 122.6], "iao_charge": -0.91, "iao_charge_in_the_clean_stack": -0.91}], "new_bonds_angstrom": {"Ga8–N271": 1.89, "In12–N271": 2.1, "O105–Al153": 2.01, "Al168–N271": 1.95}, "broken_bonds_angstrom": {"In40–O105": 3.15}, "largest_move_of_a_host_atom_angstrom": {"within 5 Å": 0.34, "beyond": 0.91}, "hirshfeld_spins": {"N271": 0.79}, "hyperfine_couplings_MHz": [{"atom": "In12", "isotope": "In-115", "isotropic": -304.7, "principal_values": [-315.6, -303.5, -295.1]}, {"atom": "N271", "isotope": "N-14", "isotropic": 31.0, "principal_values": [-10.2, -8.1, 111.5]}, {"atom": "Ga8", "isotope": "Ga-69", "isotropic": -103.7, "principal_values": [-111.0, -107.5, -92.6]}, {"atom": "Al168", "isotope": "Al-27", "isotropic": -22.4, "principal_values": [-23.5, -23.4, -20.1]}], "localised_orbitals": [{"eV": 3.15, "spin": "down", "filling": 0.0, "share_on_the_near_atoms": 0.71, "largest_shares": {"N271": 0.53}}], "included_correction_for_periodic_images_eV": 0.0, "near_atoms_angstrom": {"N271": [0.0, 0.0, 0.0], "Ga8": [-0.47, 1.56, -0.94], "Al168": [0.59, -0.39, 1.81], "In12": [1.18, -1.51, -0.87], "O259": [1.89, -1.43, 1.2], "O61": [0.8, 1.26, 2.36], "O253": [0.85, 1.53, -2.19], "O119": [-0.66, -2.7], "O133": [-0.97, -1.16, 2.45], "O225": [-2.75, -0.89, 0.32], "O204": [-0.37, 2.94, 0.25], "O117": [-2.28, 1.69, -1.28], "Ga7": [-2.32, -1.96, -1.17], "Al172": [-0.06, 2.75, 2.03], "In25": [-3.14, 1.26, 0.69], "O229": [-1.92, 2.17, 2.19], "Al146": [-2.52, -1.86, 1.84], "Al169": [-0.5, -3.76, 0.67], "Al149": [-1.22, 4.4, -0.18], "O246": [1.58, 4.33, -1.68], "O130": [-1.42, 4.54, -1.91], "O105": [-0.06, -5.4, 0.31], "O90": [-0.67, -3.9, -3.91], "O78": [0.54, 3.87, -4.13], "Al153": [0.96, 5.39, 2.03], "O103": [1.99, -4.53, -3.5], "In40": [0.2, 5.48, -2.82]}}, "change of HSE06's formation energy in a cell of twice the area, eV": -0.01, "higher_forms_without_the_electronic_search": {"r²SCAN": [{"eV_higher": 0.31, "net_spin_moment_mu_B": 1, "new_bonds_angstrom": {"Ga7–O117": 1.91, "Ga8–N271": 1.89, "Ga11–O264": 2.11, "In12–N271": 2.09, "Zn44–O104": 2.16, "O84–Al182": 1.9, "O134–Al171": 2.06, "Al168–N271": 1.92}, "broken_bonds_angstrom": {"Ga7–O84": 3.53, "Ga18–O129": 2.73, "In31–O117": 3.11, "Zn44–O264": 2.52, "O134–Al179": 2.48}}, {"eV_higher": 0.44, "net_spin_moment_mu_B": 1, "new_bonds_angstrom": {"Ga7–O117": 2.02, "Ga7–N271": 2.03, "Ga8–O130": 2.06, "Ga8–N271": 2.25, "In12–N271": 2.12, "O84–Al182": 1.91, "O134–Al171": 2.12, "Al168–N271": 1.98}, "broken_bonds_angstrom": {"Ga7–O84": 3.79, "In31–O117": 2.59}}, {"eV_higher": 0.86, "net_spin_moment_mu_B": 1, "new_bonds_angstrom": {"Ga7–N271": 2.05, "Ga8–N271": 1.9, "In12–N271": 2.11, "O105–Al153": 1.94, "O134–Al171": 2.17}, "broken_bonds_angstrom": {"In40–O105": 3.16, "O134–Al179": 2.53}}]}}, {"charge": "−1", "formation_energy_eV": {"HSE06": 6.45, "HISS": 7.29, "r²SCAN": 5.58}, "in_HSE06": {"net_spin_moment_mu_B": 0, "atoms": [{"atom": "N271", "bonds_angstrom": {"Ga8": 1.866, "Al168": 1.929, "Ga7": 1.94, "In12": 2.124}, "bond_angles_degrees": [89.3, 94.3, 102.3, 120.2, 122.7, 125.8], "iao_charge": -0.97}, {"atom": "Ga7", "bonds_angstrom": {"O225": 1.861, "O119": 1.873, "O102": 1.912, "N271": 1.94}, "bond_angles_degrees": [87.0, 102.7, 104.2, 110.5, 114.9, 132.4], "iao_charge": 1.06, "iao_charge_in_the_clean_stack": 1.14}, {"atom": "O84", "bonds_angstrom": {"Al182": 1.883, "Zn59": 1.945, "In14": 2.08}, "bond_angles_degrees": [106.3, 109.3, 131.0], "iao_charge": -1.0, "iao_charge_in_the_clean_stack": -0.94}, {"atom": "O134", "bonds_angstrom": {"Al149": 1.753, "Al182": 1.838, "Al171": 2.016}, "bond_angles_degrees": [95.6, 115.2, 123.4], "iao_charge": -0.89, "iao_charge_in_the_clean_stack": -0.89}, {"atom": "Al179", "bonds_angstrom": {"O112": 1.76, "O62": 1.776, "O216": 1.778, "O106": 1.794}, "bond_angles_degrees": [89.9, 101.3, 102.4, 111.4, 117.9, 129.5], "iao_charge": 1.28, "iao_charge_in_the_clean_stack": 1.27}], "new_bonds_angstrom": {"Ga7–N271": 1.94, "Ga8–N271": 1.87, "Ga11–O264": 2.21, "In12–N271": 2.12, "Zn44–O104": 2.3, "O84–Al182": 1.88, "O134–Al171": 2.02, "Al168–N271": 1.93}, "broken_bonds_angstrom": {"Ga7–O84": 3.68, "O134–Al179": 2.6}, "largest_move_of_a_host_atom_angstrom": {"within 5 Å": 1.15, "beyond": 0.92}, "included_correction_for_periodic_images_eV": 0.08, "near_atoms_angstrom": {"N271": [-0.08, -0.05, -0.24], "Al168": [0.48, -0.36, 1.58], "Ga8": [-0.33, 1.66, -0.95], "Ga7": [-1.6, -1.02, -0.98], "In12": [1.35, -1.48, -0.9], "O259": [1.81, -1.47, 1.22], "O61": [0.78, 1.2, 2.3], "O119": [-0.57, -2.57, -0.8], "O133": [-0.97, -1.14, 2.39], "O117": [-2.2, 1.52, -1.18], "O253": [0.94, 1.68, -2.26], "O204": [-0.24, 3.02, 0.26], "O225": [-2.89, -0.94, 0.37], "In25": [-3.09, 1.26, 0.79], "Al172": [0.0, 2.76, 2.06], "O229": [-1.84, 2.24, 2.21], "Al146": [-2.51, -1.94, 1.85], "O102": [-2.29, -1.18, -2.75], "Al149": [-1.26, 4.35, -0.24], "O106": [-4.59, 2.43, -0.05], "O134": [-2.69, 4.53, 0.77], "Al171": [-2.47, 3.89, 2.67], "O84": [-3.83, -3.88, -0.37], "In14": [-5.01, -2.24, 0.12], "O216": [4.22, 3.66, -0.31], "Al182": [-3.42, -4.84, 1.2], "Al179": [-5.07, 4.15, -0.21], "O112": [-4.43, 4.58, -1.79], "Zn59": [-4.43, -4.49, -2.11], "O62": [-5.14, 5.42, 1.03]}}, "change of HSE06's formation energy in a cell of twice the area, eV": -0.03, "higher_forms_without_the_electronic_search": {"r²SCAN": [{"eV_higher": 0.43, "net_spin_moment_mu_B": 0, "new_bonds_angstrom": {"Ga7–N271": 2.17, "Ga8–N271": 1.87, "In12–N271": 2.11, "O105–Al153": 1.93, "Al168–N271": 1.93, "Al170–O222": 2.22}, "broken_bonds_angstrom": {"In40–O105": 3.18, "O97–Al187": 2.55, "Al165–O222": 2.78, "Al168–O250": 2.55}}, {"eV_higher": 0.55, "net_spin_moment_mu_B": 0, "new_bonds_angstrom": {"Ga7–O117": 1.96, "Ga7–N271": 1.92, "Ga8–N271": 1.9, "In12–N271": 2.12, "In38–O138": 2.35, "In40–O119": 2.37, "O84–Al182": 1.97, "O105–Al153": 1.91, "Al168–N271": 1.97, "Al170–O222": 2.18}, "broken_bonds_angstrom": {"Ga7–O84": 3.98, "Ga7–O119": 3.15, "Ga18–O129": 2.77, "In40–O105": 2.96, "Zn43–O85": 2.43, "O97–Al187": 2.57, "Al165–O222": 2.82, "Al168–O250": 2.42}}, {"eV_higher": 0.8, "net_spin_moment_mu_B": 0, "new_bonds_angstrom": {"Ga8–N271": 1.81, "In12–N271": 2.04, "Al168–N271": 1.83}}, {"eV_higher": 0.88, "net_spin_moment_mu_B": 0, "new_bonds_angstrom": {"In6–O132": 2.36, "Ga7–N271": 1.87, "Ga8–N271": 1.87, "Ga11–O264": 2.14, "In12–N271": 2.07, "Zn44–O104": 2.14, "Zn53–N271": 2.12, "O84–Al182": 1.88, "O134–Al171": 1.99}, "broken_bonds_angstrom": {"In6–O224": 2.65, "Ga7–O84": 3.6, "Ga18–O129": 2.95, "Zn41–O132": 2.67, "Zn44–O264": 2.58, "O134–Al179": 2.74}}]}}], "agreement_of_the_functionals": {"formation_energies_of_one_sign": "4 of 7"}, "run_times": ["r²SCAN relaxation in our DFT code, 64 runs (270 atoms): 64 to 1,923 s each on 16 vCPUs (AMD EPYC, Intel Xeon).", "search of the defect's forms with the learned potential PET-MAD, 2 runs (270 atoms): 449 to 501 s each on 16 vCPUs (AMD EPYC, Intel Xeon).", "r²SCAN single point with a search for lower states in our DFT code, 12 runs (270 atoms): 129 to 642 s each on 16 vCPUs (AMD EPYC, Intel Xeon).", "r²SCAN rough single points on the proposed forms in our DFT code, 6 runs (270 atoms): 111 to 315 s each on 16 vCPUs (AMD EPYC, Intel Xeon).", "relaxations with a learned potential, and not DFT, 12 runs (270 atoms): 8 to 25 s each on one shared H100.", "HSE06 relaxation in our DFT code, 10 runs (270 to 540 atoms): 18 to 52 s each on one H200.", "HSE06 single point with a search for lower states in our DFT code, 2 runs (270 atoms): 598 to 834 s each on 32 vCPUs (AMD EPYC).", "HSE06 relaxation in our DFT code, 9 runs (270 to 540 atoms): 23 to 136 s each on one H100.", "HSE06 single point with a search for lower states in our DFT code, 6 runs (270 atoms): 35 to 97 s each on one H200.", "HSE06 single point with a search for lower states in our DFT code, 5 runs (270 atoms): 48 to 421 s each on one H100.", "r²SCAN single point with a search for lower states in our DFT code (270 atoms): 14 s on one H100.", "HISS single point with a search for lower states in our DFT code, 2 runs (270 atoms): 55 to 63 s each on one H100.", "HISS single point with a search for lower states in our DFT code (270 atoms): 909 s on 32 vCPUs (Intel Xeon).", "HISS single point with a search for lower states in our DFT code, 5 runs (270 atoms): 49 to 143 s each on one H200.", "TASK single point with a search for lower states in our DFT code, 7 runs (270 atoms): 136 to 1,288 s each on 16 vCPUs (AMD EPYC, Intel Xeon).", "TASK single point with a search for lower states in our DFT code (270 atoms): 14 s on one H100."]}